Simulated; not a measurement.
{"material": "amorphous Co₅₅Fe₂₂B₁₅Ga₈", "nominal_atomic_percent": {"B": 15.0, "Co": 55.0, "Fe": 22.0, "Ga": 8.0}, "how_its_cells_were_made": "The learned potential PET-OMat-S 1.0 cooled 4 melts of about 100 atoms (starting temperature 2700 to 3000 K) at 75 to 82 K/ps, with its pressure corrected to DFT's, to 45% of their starting temperature, and then to 300 K in a few ps. VASP, in r²SCAN at one k-point, with collinear spin from a ferromagnetic start, then relaxed each glass's atoms and volume at 0 K. So fast a quench leaves more disorder than a real glass has, and the composition may really crystallise or unmix.", "cell": "Number 3 of 4. One cell's values scatter about the glass's.", "atoms_in_the_cell": {"B": 15, "Co": 55, "Fe": 22, "Ga": 8}, "structure": {"method": "A learned potential's quench, relaxed in r²SCAN by VASP.", "cubic_cell_side_angstrom": 10.194, "positions_angstrom": {"B": [[0.58, 6.05, 4.46], [5.96, 7.44, 6.68], [1.66, 3.63, 1.48], [7.03, 10.17, 6.42], [8.33, 8.97, 3.79], [4.83, 6.82, 0.62], [6.38, 6.28, 1.4], [7.07, 5.87, 8.94], [4.48, 4.07, 2.84], [2.06, 5.26, 4.09], [6.23, 9.13, 9.34], [1.51, 8.14, 7.01], [3.82, 0.44, 4.46], [3.04, 1.39, 3.1], [5.51, 2.33, 5.84]], "Co": [[4.48, 2.51, 4.13], [2.78, 5.35, 2.08], [2.91, 9.1, 5.6], [1.18, 6.52, 8.28], [6.48, 6.34, 4.82], [3.0, 5.0, 7.73], [6.71, 8.62, 5.12], [4.83, 6.62, 2.78], [2.29, 3.39, 3.52], [10.13, 10.06, 3.65], [3.21, 0.27, 0.94], [5.06, 5.6, 6.8], [8.89, 8.61, 5.78], [7.41, 2.15, 6.51], [9.94, 2.46, 3.79], [7.06, 7.62, 2.79], [9.12, 7.05, 3.88], [0.6, 10.0, 6.41], [8.87, 8.8, 1.83], [2.51, 9.87, 7.8], [5.52, 7.3, 8.72], [7.48, 7.4, 0.01], [7.62, 6.34, 7.02], [7.22, 4.64, 0.43], [8.69, 0.31, 7.45], [5.16, 5.06, 9.02], [6.52, 4.89, 3.01], [9.05, 5.44, 8.99], [2.44, 9.64, 3.25], [0.71, 4.13, 5.36], [4.17, 9.11, 9.43], [4.11, 5.11, 4.47], [7.05, 2.47, 4.06], [9.88, 6.38, 6.29], [6.0, 2.74, 1.97], [9.87, 1.99, 6.07], [4.92, 3.21, 7.52], [3.57, 2.67, 1.58], [4.89, 4.84, 1.09], [9.92, 3.59, 0.51], [1.34, 1.64, 2.19], [3.2, 8.05, 1.48], [5.82, 0.61, 4.93], [5.36, 2.92, 9.88], [4.45, 7.35, 5.39], [3.27, 6.37, 9.77], [3.41, 7.49, 7.6], [2.15, 6.36, 5.93], [8.31, 0.57, 4.89], [6.41, 4.15, 5.54], [0.34, 4.79, 2.79], [7.25, 8.64, 7.72], [1.64, 2.0, 7.47], [3.91, 1.2, 6.37], [2.75, 7.21, 3.76]], "Fe": [[7.57, 2.2, 0.16], [9.17, 2.32, 8.61], [0.84, 7.27, 2.35], [1.45, 2.04, 10.04], [4.8, 8.8, 3.66], [5.69, 8.61, 1.17], [8.37, 3.37, 2.3], [1.11, 5.55, 0.42], [5.58, 0.69, 0.35], [9.65, 8.18, 7.9], [8.69, 5.95, 1.71], [3.03, 3.89, 9.81], [1.92, 8.35, 9.53], [0.86, 8.22, 4.84], [8.61, 4.81, 4.36], [4.92, 0.68, 2.6], [8.02, 9.97, 9.92], [7.09, 3.78, 8.33], [6.27, 1.02, 8.23], [1.82, 1.31, 4.94], [4.98, 9.35, 7.0], [7.26, 0.33, 2.57]], "Ga": [[0.82, 4.09, 8.35], [2.99, 3.45, 5.91], [0.99, 9.57, 1.33], [0.34, 0.18, 8.9], [9.85, 7.5, 0.03], [8.88, 4.18, 6.75], [3.69, 1.46, 8.86], [9.37, 1.19, 1.4]]}}, "density": {"method": "The volume that VASP's r²SCAN gave after the learned potential's quench.", "known_error": "Against 31 measured amorphous metals it was 3% high on average, and its root-mean-square error in a change was 9%.", "g_per_cm3": 8.14}}